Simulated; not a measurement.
{"formula": "CrAu6Zn", "space_group": "P4/mmm", "property": "Bader charges", "method": {"name": "r²SCAN, with Bader's analysis of the density", "program": "our DFT code", "known_error": "In our tests on over 100 crystals, our DFT code's and VASP's mean charges of an element differed by 0.01 e in the median, and by about 0.3 e at most, in perchlorates, where our DFT code's match a calculation with all the electrons."}, "notes": ["Sites are numbered by element in the order of the structure's list, and are given only where an element's atoms differ by 0.05 e or more.", "A Bader charge is not an oxidation state: in a salt it's usually smaller, and in an alloy it also counts how the atoms share the space.", "Our own script averages the atoms' charges, and gives any maximum of the density on a bond between two like atoms of a non-metal or metalloid to those atoms.", "Electrons between the atoms, as in an electride, count as an atom's unless the density has a maximum there.", "The values leave out spin–orbit coupling.", "The remaining notes are on the crystal's structure and ground state.", "r²SCAN puts the magnetic metals Cr, Fe and Co too low in energy beside many of their compounds, so one that has been made can seem unstable, most of all where that element is among its competing phases.", "r²SCAN can give a metal moments that are too large, or that the real one lacks, and can choose the wrong order."], "values": {"mean_charges_e": {"Cr": 1.0, "Au": -0.28, "Zn": 0.69}, "charges_of_unlike_sites_e": {"Au1": -0.34, "Au2": -0.24, "Au3": -0.28}, "mean_basin_volumes_Å3": {"Cr": 11.3, "Au": 18.6, "Zn": 11.7}}, "structure": {"cell": {"a": 4.052, "c": 8.213}, "sites": [["Cr", "1a", 0, 0, 0], ["Au", "1c", 0.5, 0.5, 0], ["Au", "1d", 0.5, 0.5, 0.5], ["Au", "4i", 0, 0.5, 0.2517], ["Zn", "1b", 0, 0, 0.5]], "relaxed_in": "r²SCAN", "starting_structure": "a calculated one from the Alexandria database"}, "ground_state": {"method": "r²SCAN", "program": "our DFT code", "energy_above_hull_meV_per_atom": 35, "magnetic_order": "antiferromagnetic"}, "run_times": {"this_property": ["Our DFT code, r²SCAN single point with Bader charges (16 atoms, 324 k-points, spin-polarised): 38 s on 16 vCPUs (AMD EPYC)."]}}